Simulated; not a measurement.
{"fragment": "C2H2", "formula": "C2H2", "face": "C54-TiSi₂(131)", "about": "Part of a network of reactions for the thermal atomic layer deposition of TiSi2 on itself. The slab was cut from the crystal at rev-vdW-DF2's lattice (a = 4.805, b = 8.267, c = 8.541 Å), and is 7.5 Å thick, with its lowest 50% of atoms held and Si and Ti outermost. In rev-vdW-DF2 its surface energy is 10% above that of the lowest face that was tried, (111), at chemical potentials midway between those of the film's equilibria with its two neighbouring solids. In rev-vdW-DF2's tests of this slab with Cl, CO and an adatom, a finer k-mesh than the energies' moved an energy of adsorption by up to 0.01 eV (0.8%), a wider cell (where the site was the same) by 0.008 eV (0.5%), and more held layers by 0.01 eV (0.7%), where the percentages are of those energies' mean size. By rev-vdW-DF2's static energies this ending would take up more Si even at the film's Si-poor limit, so a lone fragment here binds to a face that would probably be partly covered. The film is taken to be this form of the crystal, though it may grow in another, or be amorphous.", "method": "Plane-wave PAW DFT. rev-vdW-DF2 made the structures and vibrations, from starts that learned potentials proposed, and r²SCAN+rVV10, optB88-vdW and RPBE are single points on those structures. optB88-vdW is close kin to rev-vdW-DF2, so their agreement shows little, and RPBE has no dispersion, so it binds large fragments too weakly. A star marks what is adsorbed. Each fragment is alone in its cell on a clean face, where a film that grows is crowded and rough. Energies are electronic, with no zero-point energy unless they say so. The slab is Ti24Si48, with its lowest 36 atoms held, in a cell of 1.11 nm² by 22.5 Å, with a dipole correction. Its k-mesh is 2×2 shifted for structures and 3×3 shifted for energies, which are extrapolated from a Gaussian smearing of 0.2 eV. Each energy had a search for lower electronic states. rev-vdW-DF2's also tested for a magnet, and the other methods have spin only where it found one. Free molecules and solids were relaxed in rev-vdW-DF2 too, in cells and meshes of their own, and each method has one cutoff for them and the slab. Atoms count as bonded within 1.22 times the sum of their covalent radii plus 0.1 Å, and hollows of different stacking aren't told apart. Wavenumbers are with the slab held still, so by the reduced mass the stretch of a bond to one of its atoms is too low, by up to about half where that atom is much the lighter.", "search": "The learned potential PET-MAD relaxed 40 starts, which were made by docking it at random sites. It then tried 16 changes to the lowest. Another learned potential relaxed 96 more starts. DFT relaxed 5 of the proposed structures.", "known_errors": ["Against 9 binding energies of H, O and small molecules on Ru, Rh and Ir, derived from measurements, the mean absolute error was 0.33 eV (29% of the mean size) in rev-vdW-DF2, 0.49 (43%) in r²SCAN+rVV10, 0.33 (29%) in optB88-vdW and 0.29 (25%) in RPBE. In rev-vdW-DF2, all of them were too strong. RPBE's error is mostly that of NH₃ and two alkanes, which it binds too weakly or not at all. In rev-vdW-DF2, 7 differences between them of over 0.2 eV (0.61 on average) were 25% off, and 100% had the right sign. So rev-vdW-DF2 missed our pass mark (0.2 eV and 25%, with differences under 50% off and 85% right in sign). Trends between faces are barely tested. No measured case had a halogen, a precursor or a large ligand, or was on Mo or a compound.", "A random 75 early fragments were searched again, about three times as hard and from another seed. In rev-vdW-DF2 that found a state over 0.1 eV lower (3% of a mean formation energy) in 6 of them, by at most 0.8 eV. The larger ones among them had had about 50 to 65 starts on PET-MAD, where later ones have 112."], "adsorption_energy_eV": {"reaction": "C2H2(g) → C2H2*", "rev-vdW-DF2": -2.89, "r²SCAN+rVV10": -3.11, "optB88-vdW": -2.84, "RPBE": -2.25, "range": "0.86 eV, 31% of their mean size (0.27 eV without RPBE)", "signs": "agree"}, "formation_energy_eV": {"reaction": "2 CH4(g) → C2H2* + 3 H2(g)", "rev-vdW-DF2": 1.61, "r²SCAN+rVV10": 1.8, "optB88-vdW": 1.59, "RPBE": 2.29, "range": "0.70 eV, 38% of their mean size (0.21 eV without RPBE)", "signs": "agree"}, "desorption": {"about": "Whole, by detailed balance with an ideal gas, assuming that every collision sticks with no barrier, on 15 sites a nm². It may react sooner. The adsorbate's atoms vibrate harmonically on a rigid slab, with imaginary modes and those under 50 cm⁻¹ raised to that, which understates the entropy of what is loosely bound.", "°C": [200, 300, 400], "rev-vdW-DF2_zero_point_change_on_adsorbing_eV": 0.11, "free_energy_of_adsorption_at_10_Pa_eV": {"rev-vdW-DF2": [-1.6, -1.34, -1.08], "r²SCAN+rVV10": [-1.81, -1.55, -1.29], "optB88-vdW": [-1.55, -1.29, -1.03], "RPBE": [-0.96, -0.69, -0.43]}, "log10_rate_constant_per_s": {"rev-vdW-DF2": [-12.8, -7.6, -3.9], "r²SCAN+rVV10": [-15.1, -9.5, -5.5], "optB88-vdW": [-12.3, -7.2, -3.6], "RPBE": [-6.0, -1.9, 0.9], "range": [9.1, 7.6, 6.4], "range_without_RPBE": [2.8, 2.3, 1.9]}}, "in_rev-vdW-DF2": {"bonded": "C to 1 Si and 1 Ti (×2)", "bonds_to_the_slab_Å": {"C1–Si(s)": [1.87], "C1–Ti(s)": [2.42], "C3–Si(s)": [1.87], "C3–Ti(s)": [2.41]}, "own_bonds_Å": {"C1–H2": 1.1, "C1–C3": 1.38, "C3–H4": 1.1}, "bader_charge_e": -1.61, "bader_charges_e": {"C1": -0.83, "H2": 0.03, "C3": -0.84, "H4": 0.03}, "work_function_eV": {"clean": 4.38, "with_it": 4.21}, "d_band_centre_of_the_bonded_atoms_when_clean_eV": 1.23, "largest_move_of_a_slab_atom_Å": 0.28, "wavenumbers_cm-1": "218 340 362 506 616 686 871 1016 1208 1339 2990 3010", "poses_and_their_eV_above_it_on_the_structures_mesh": [["C to 1 Si and 1 Ti (×2)", 0.0], ["C to 1 Si and 1 Ti (×2)", 0.04], ["C to 1 Si and 2 Ti (×2)", 0.12], ["C to 2 Si and 1 Ti; C to 1 Si and 1 Ti", 0.23], ["C to 1 Si and 2 Ti; C to 2 Si", 0.26]], "structure_Å": "C1 0.00 0.00 1.41; H2 0.74 0.21 2.19; C3 -1.26 0.56 1.45; H4 -1.56 1.23 2.27; Ti(s) -0.23 1.39 -0.56; Si(s) 0.45 -1.17 0.02; Si(s) -2.47 0.16 0.08"}, "run_times": ["a search for a fragment's poses with the learned potential PET-MAD (76 atoms): 168 s on 16 vCPUs (AMD EPYC).", "relaxations with a learned potential, and not DFT (76 atoms): 17 s on one shared H100.", "rev-vdW-DF2 relaxation of a slab, 6 runs (72 to 76 atoms): 31 to 213 s each on 16 vCPUs (AMD EPYC, Intel Xeon).", "rev-vdW-DF2 single point on a slab, with a search for lower electronic states, 3 runs (72 to 76 atoms): 17 to 383 s each on 16 vCPUs (AMD EPYC, Intel Xeon).", "r²SCAN+rVV10 single point on a slab, with a search for lower electronic states, 2 runs (72 to 76 atoms): 71 to 97 s each on 16 vCPUs (AMD EPYC).", "optB88-vdW single point on a slab, with a search for lower electronic states, 2 runs (72 to 76 atoms): 28 to 41 s each on 16 vCPUs (AMD EPYC).", "RPBE single point on a slab, with a search for lower electronic states, 2 runs (72 to 76 atoms): 21 to 38 s each on 16 vCPUs (AMD EPYC, Intel Xeon).", "rev-vdW-DF2 force constants of an adsorbate by finite differences in the DFT code (76 atoms): 190 s on 16 vCPUs (AMD EPYC)."]}